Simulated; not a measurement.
{"material": "amorphous As₂₇Te₂₉S₂₇Se₁₇", "family": "infrared chalcogenide glasses", "design": {"base": "As", "second": "Se", "second_percent": 17, "third": "Te", "third_percent": 29, "fourth": "S", "fourth_percent": 27}, "nominal_atomic_percent": {"As": 27.0, "S": 27.0, "Se": 17.0, "Te": 29.0}, "method": "One cell of this glass, which learned potentials quenched from the melt and DFT then relaxed. One cell's values scatter about the glass's. The melts were cooled under a load, which was chosen to bring six trial glasses near their measured densities. So fast a quench leaves more disorder than a real glass has, and the composition may really crystallise or unmix. VASP then calculated the cells in r²SCAN+rVV10 at one k-point, without spin. A cell counts as relaxed if no force is over 0.15 eV/Å. A learned potential proposes how the ions follow a strain or a field, and directions in which it slides are pinned. That can leave one cell's modulus a fifth too high. The moduli are Voigt's averages, an upper bound. Neighbours are counted within 0.4 Å of the sum of their covalent radii but not across four-membered rings, and their means are over the atoms. The mean bond length averages each kind of bond's median. The formation energy is from the elements' crystals and molecules, whose runs had their own cutoff and k-meshes, with no correction. The electrons' responses are plain r²SCAN's. The spectrum is of independent electrons on a finer mesh, with the empty bands raised by HSE06's shift. Tauc's line is fitted where α is 100,000 to 400,000 per cm. The index is at 1550 nm, from that spectrum alone. The index leaves out the defects' absorption, below the Tauc gap or under 0.25 eV in r²SCAN. A nearly gapless cell's index can be a fifth from the others'.", "check_against_measurements": {"summary": "Against measurements on chalcogenide films and glasses, this method's mean error, and its root-mean-square error in a change, were: density 3% low and 4% (32 cases, and 1 with no value); Young's modulus 14% low and 20% (32 cases); index 7% high and 11% (18 cases); dielectric constant κ 4% high and 24% (8 cases, and 2 with no value); Tauc gap 22% low and 29% (27 cases). Over amorphous materials of all sorts, they were 1% high and 2% for 50 bond lengths, and 1% high and 13% for 53 coordination numbers. Between like materials the Tauc gap did no better than predicting no change. There were too few cases to judge dielectric constant κ. No formation energy or thermal conductivity was compared.", "properties": {"density": {"bar": "met", "least_change_taken_as_resolved": "10%"}, "Young's modulus": {"bar": "missed, with an error in a change of 20%, against a bar of 13% and 44% for predicting no change", "least_change_taken_as_resolved": "22%"}, "refractive index": {"bar": "missed, with an error in a change of 11%, against a bar of 3.5% and 22% for predicting no change", "least_change_taken_as_resolved": "13%"}, "mean bond length": {"bar": "missed, with an error in a change of 2.7% among films, against a bar of 2% and 22% for predicting no change", "least_change_taken_as_resolved": "4%"}, "mean coordination number": {"bar": "missed, with an error in a change of 13% (15% among films), against a bar of 10% and 69% for predicting no change", "least_change_taken_as_resolved": "17%"}}, "failed": {"Tauc gap, between like materials": "an error in a change of 29%, against a bar of 9% and 24% for predicting no change"}}, "atoms_in_the_cell": {"As": 28, "S": 28, "Se": 17, "Te": 30}, "density_g_per_cm3": 4.399, "youngs_modulus_gpa": 14.771, "mean_coordination": 2.291, "mean_bond_length_angstrom": 2.461, "formation_energy_ev_per_atom": 0.013, "bulk_modulus_gpa": 14.013, "shear_modulus_gpa": 5.577, "failures": [], "structure_from_the_learned_potential": {"cubic_cell_side_angstrom": 14.49, "positions_angstrom": {"As": [[5.868, 11.33, 13.661], [0.759, 8.233, 3.818], [1.614, 8.399, 9.201], [8.999, 10.409, 10.128], [6.628, 0.009, 2.232], [11.156, 8.579, 5.904], [9.491, 0.153, 0.317], [2.345, 2.739, 7.105], [13.117, 8.277, 8.425], [10.996, 3.333, 10.583], [2.293, 11.307, 5.036], [6.573, 13.283, 10.02], [7.921, 4.648, 9.852], [13.96, 1.488, 9.687], [7.823, 0.006, 8.154], [4.147, 7.475, 7.476], [13.811, 2.419, 14.23], [2.571, 11.868, 1.408], [12.462, 6.322, 12.653], [4.095, 8.46, 14.263], [4.751, 13.419, 6.826], [6.896, 8.03, 1.779], [14.083, 12.612, 10.887], [10.52, 12.588, 11.964], [12.73, 13.947, 13.684], [3.563, 3.388, 3.535], [2.681, 5.008, 9.62], [4.118, 6.431, 3.058]], "S": [[4.066, 5.151, 4.935], [9.033, 6.282, 11.0], [7.747, 6.023, 7.339], [8.625, 6.643, 2.208], [11.178, 13.001, 0.535], [4.539, 13.26, 9.099], [2.488, 2.75, 9.374], [13.879, 0.116, 7.852], [8.141, 13.097, 1.285], [13.022, 9.685, 6.687], [4.6, 4.582, 1.826], [1.555, 11.54, 10.692], [12.605, 4.6, 9.607], [8.224, 0.81, 3.613], [6.964, 13.294, 6.48], [4.855, 1.769, 4.227], [4.182, 10.115, 12.717], [13.442, 6.383, 0.165], [9.66, 3.605, 8.812], [14.268, 9.387, 2.099], [2.739, 9.543, 3.724], [0.398, 3.84, 7.083], [3.904, 8.503, 9.447], [1.796, 7.4, 7.206], [6.85, 11.041, 9.666], [0.484, 0.21, 11.257], [8.033, 9.864, 1.26], [9.971, 12.476, 9.763]], "Se": [[4.634, 5.199, 8.275], [9.312, 10.596, 12.526], [7.997, 3.815, 1.11], [14.435, 0.299, 0.728], [11.046, 7.19, 7.853], [4.522, 11.148, 5.98], [11.638, 1.032, 10.042], [1.781, 6.619, 2.319], [8.995, 14.365, 12.463], [12.98, 6.18, 4.449], [12.311, 9.69, 10.248], [13.932, 11.949, 13.214], [1.299, 3.59, 0.504], [2.529, 13.184, 3.441], [5.138, 13.556, 13.194], [7.661, 3.141, 11.76], [6.185, 7.249, 13.99]], "Te": [[6.712, 1.796, 0.207], [9.405, 10.571, 6.712], [7.302, 2.81, 4.63], [2.673, 13.795, 14.017], [1.675, 0.118, 7.098], [2.922, 2.56, 13.354], [0.329, 4.573, 4.681], [8.443, 6.476, 4.869], [7.118, 8.22, 8.099], [5.1, 11.178, 1.679], [11.151, 6.892, 1.109], [6.235, 2.128, 7.972], [10.18, 3.932, 14.276], [10.958, 13.041, 3.733], [7.126, 7.759, 10.96], [10.101, 3.81, 4.464], [13.84, 1.475, 4.084], [5.597, 2.039, 10.721], [13.699, 13.032, 3.776], [12.035, 2.776, 1.692], [4.01, 4.968, 11.964], [6.639, 8.754, 4.821], [10.727, 13.005, 6.457], [2.336, 6.983, 12.828], [11.885, 9.353, 2.43], [14.178, 4.656, 11.442], [13.46, 8.696, 12.286], [8.547, 10.461, 3.806], [11.797, 2.099, 5.88], [1.233, 10.894, 8.386]]}}, "structure_relaxed_by_dft": {"cubic_cell_side_angstrom": 14.553, "positions_angstrom": {"As": [[5.822, 11.339, 13.509], [0.819, 8.478, 3.557], [1.595, 8.697, 8.937], [9.13, 10.532, 10.303], [6.972, 14.376, 2.312], [10.991, 8.412, 6.244], [9.875, 0.084, 0.418], [2.434, 2.767, 7.145], [13.267, 8.02, 8.674], [10.991, 3.218, 10.717], [2.376, 11.398, 4.935], [6.745, 13.424, 10.159], [7.868, 4.649, 9.933], [14.069, 1.548, 9.736], [7.899, 0.052, 8.153], [4.207, 7.643, 7.297], [14.149, 2.363, 14.052], [2.619, 12.193, 1.284], [12.382, 6.468, 12.768], [3.481, 8.826, 14.212], [4.801, 13.432, 7.012], [6.284, 8.211, 1.904], [14.286, 12.764, 10.855], [10.759, 12.778, 12.005], [13.063, 13.997, 13.759], [3.399, 3.044, 3.228], [2.641, 5.207, 9.435], [3.95, 6.195, 3.171]], "S": [[3.482, 4.678, 4.833], [9.046, 6.265, 11.058], [8.35, 6.483, 7.569], [7.707, 6.473, 2.206], [11.517, 13.002, 0.52], [4.676, 13.282, 9.3], [2.501, 2.941, 9.415], [14.091, 0.124, 7.949], [8.5, 13.059, 1.319], [13.022, 9.264, 6.805], [4.565, 4.447, 1.851], [1.68, 11.741, 10.424], [12.547, 4.588, 9.78], [8.383, 0.856, 3.786], [6.991, 13.336, 6.564], [4.794, 1.538, 4.205], [4.046, 10.284, 12.552], [13.122, 6.293, 0.33], [9.559, 3.423, 9.001], [14.267, 9.512, 1.854], [2.788, 9.675, 3.505], [0.506, 3.937, 7.123], [3.994, 8.678, 9.245], [1.85, 7.663, 6.984], [6.975, 11.171, 9.872], [0.603, 0.298, 11.276], [7.812, 9.763, 1.304], [10.068, 12.572, 9.842]], "Se": [[4.574, 5.326, 8.038], [9.551, 10.824, 12.692], [8.287, 3.589, 1.284], [0.241, 0.316, 0.709], [10.959, 7.133, 8.256], [4.547, 11.202, 6.02], [11.748, 0.996, 10.001], [1.778, 6.719, 2.142], [9.277, 0.032, 12.628], [12.394, 5.574, 4.995], [12.6, 9.714, 10.364], [14.274, 12.033, 13.172], [1.397, 3.767, 0.274], [2.726, 13.337, 3.433], [5.336, 13.668, 13.209], [7.492, 3.329, 11.958], [5.371, 7.314, 14.315]], "Te": [[6.79, 1.731, 0.422], [9.445, 10.625, 6.748], [6.928, 2.61, 4.665], [2.862, 14.129, 14.016], [1.85, 0.116, 7.253], [3.096, 2.885, 13.112], [0.193, 4.788, 4.806], [7.788, 6.34, 4.747], [7.059, 8.293, 8.335], [5.097, 11.308, 1.489], [10.968, 6.87, 1.293], [6.22, 2.144, 8.139], [10.377, 3.825, 14.393], [11.162, 13.009, 3.872], [7.158, 7.723, 11.151], [10.707, 3.619, 4.402], [14.186, 1.284, 4.181], [5.606, 1.955, 10.868], [13.883, 13.039, 3.736], [12.421, 2.759, 1.507], [3.926, 5.343, 11.84], [6.732, 8.887, 4.966], [11.081, 12.818, 6.616], [1.974, 7.272, 12.53], [11.968, 9.322, 2.574], [14.133, 4.814, 11.596], [13.457, 8.848, 12.6], [8.682, 10.379, 3.695], [12.14, 1.807, 5.922], [1.165, 11.188, 8.145]]}}, "run_times": ["melt and quench on a learned NEP in LAMMPS, and an anneal on PET-MAD-S 1.6, 6 runs (97 to 103 atoms): 981 to 1,381 s each on 4 vCPUs (AMD EPYC).", "r²SCAN+rVV10 relaxation in VASP, 6 runs (97 to 103 atoms): 823 to 4,150 s each on 16 vCPUs (AMD EPYC, Intel Xeon).", "r²SCAN response to a field in VASP, 3 runs (97 to 103 atoms): 1,372 to 3,245 s each on 16 vCPUs (AMD EPYC, Intel Xeon).", "r²SCAN+rVV10 force constants in VASP, 3 runs (97 to 103 atoms): 510 to 738 s each on 16 vCPUs (AMD EPYC, Intel Xeon).", "r²SCAN+rVV10 elastic constants in VASP, 5 runs (97 to 103 atoms): 856 to 1,367 s each on 16 vCPUs (AMD EPYC, Intel Xeon).", "HSE06 levels in VASP, 4 runs (97 to 103 atoms): 167 to 310 s each on 16 vCPUs (AMD EPYC, Intel Xeon).", "r²SCAN optical spectrum in VASP, 4 runs (97 to 103 atoms): 589 to 1,054 s each on 16 vCPUs (AMD EPYC, Intel Xeon).", "r²SCAN response to a field in VASP, with no result: 111 s on 16 vCPUs (AMD EPYC).", "r²SCAN+rVV10 elastic constants in VASP, with no result: 553 s on 16 vCPUs (Intel Xeon)."]}